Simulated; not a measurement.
{"formula": "Sr2AuZn7", "space_group": "P-4m2", "property": "electric field gradients and quadrupole couplings", "method": {"name": "r²SCAN", "program": "dft", "known_error": "These runs use's own PAW data, which differ from the ground state's."}, "notes": ["The gradients are for atoms at rest. Vzz is the tensor's principal value of largest size. A coupling is the size of eQVzz/h, for the isotope's tabulated quadrupole moment Q (Stone, IAEA, INDC(NDS)-0833, 2021). A site's number counts its element's sites in the structure's order.", "Spin–orbit coupling is left out, which can move the gradients at and beside Au. In our tests it moved some heavy elements' by next to nothing, and Bi's in Bi₂Se₃ by over half."], "caution": "Some of these results are doubtful; see the notes after them.", "structure": {"cell": {"a": 4.401, "c": 10.492}, "sites": [["Sr", "2g", 0, 0.5, 0.2505], ["Au", "1a", 0, 0, 0], ["Zn", "1b", 0.5, 0.5, 0], ["Zn", "1c", 0.5, 0.5, 0.5], ["Zn", "1d", 0, 0, 0.5], ["Zn", "2g", 0, 0.5, 0.6245], ["Zn", "2g", 0, 0.5, 0.8685]], "relaxed_in": "r²SCAN", "starting_structure": "a calculated one from the Alexandria database"}, "values": {"sites": {"Sr": {"Vzz_1e21_V_per_m2": -0.5, "asymmetry": 0.64, "isotope": "87Sr", "quadrupole_coupling_size_MHz": 3.66, "highest_NQR_line_MHz": 0.589}, "Au": {"Vzz_1e21_V_per_m2": 10.8, "asymmetry": 0.0, "Vzz_axis": "along c", "isotope": "197Au", "quadrupole_coupling_size_MHz": 143, "highest_NQR_line_MHz": 71.3}, "Zn1": {"Vzz_1e21_V_per_m2": -0.86, "asymmetry": 0.0, "isotope": "67Zn", "quadrupole_coupling_size_MHz": 2.54, "highest_NQR_line_MHz": 0.762}, "Zn2": {"Vzz_1e21_V_per_m2": -0.01}, "Zn3": {"Vzz_1e21_V_per_m2": null}, "Zn4": {"Vzz_1e21_V_per_m2": null}, "Zn5": {"Vzz_1e21_V_per_m2": -0.82, "asymmetry": 0.74, "isotope": "67Zn", "quadrupole_coupling_size_MHz": 2.42, "highest_NQR_line_MHz": 0.667}}}, "ground_state": {"method": "r²SCAN", "program": "dft", "energy_above_hull_meV_per_atom": 55, "magnetic_order": "none"}, "notes_on_the_results": {"notes": ["In 10²¹ V/m², Vzz comes out as −0.18 (asymmetry 0.00) at Zn3 and +0.29 (asymmetry 0.03) at Zn4. That isn't given as a value, since it changes much with the k-points.", "By Löwdin's projections in the DFT code, Au's d orbitals hold 9.76 electrons, and dxy + dx²−y² − (dxz + dyz)/2 − dz² is +0.01, with z along the axis of Vzz. These counts move charge from anions to cations, so they compare only between sites with like neighbours, and to about 0.03 electron. A positive imbalance makes Vzz more positive, but uneven p orbitals, which aren't counted, often outweigh it.", "The gradient at Au is less sure than the known error says. Those of linear gold(I) were 11 to 38% too small, and those of square-planar gold(III) up to 1.9 mm/s off, most of all where the measured one is near zero.", "At Sr, Zn1, Zn2 and Zn5, a coarser mesh of k-points may change the gradient by up to a quarter, or by 0.04 × 10²¹ V/m² where it is small.", "At Zn2 the asymmetry comes out as 0.00, and 67Zn's coupling and highest NQR line as 0.038 and 0.011 MHz. Only Vzz is given as a value, and it shows only that the gradient is near zero, since in a metal so small a one may be mostly the k-mesh's noise."]}, "run_times": {"this_property": ["r²SCAN single point with electric field gradients (10 atoms, 1,960 k-points): 58 s on 4 vCPUs (Intel Xeon).", "r²SCAN single point with electric field gradients on a coarser k-mesh as a check (10 atoms, 968 k-points): 92 s on 4 vCPUs (Intel Xeon).", "r²SCAN single point (10 atoms, 432 k-points): 41 s on 4 vCPUs (AMD EPYC).", "Together these used 13 vCPU-minutes."]}}